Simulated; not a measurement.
{"formula": "Ba4BiP", "space_group": "P4/mmm", "property": "optical response and colour of a metal", "method": {"name": "r²SCAN+rVV10", "program": "dft", "known_error": "In our tests on 21 metals, its reflectance near 633 nm missed the measured one by 4 percentage points in the median, but by 19 to 28 in copper, TiN and AuAl₂, and in an earlier test by 38 in VN."}, "notes": ["The spectrum is that of independent particles, without local fields or spin–orbit coupling. The free electrons' damping isn't calculated, but taken as 0.1 eV. The transitions between bands are smeared by 0.1 eV, and their lifetimes, which would smooth peaks and dips, are left out.", "A reflectance is a flat surface's at normal incidence, and the colour is that of its mirror reflection in daylight. They and ε are means over polarisations. The film is free-standing and has that mean ε, and the sunlight is AM1.5G. The sphere is far smaller than the wavelength, and a value for a range is a mean over photon energy.", "The lowest plasmon is taken as the first energy at which ε₁ rises through zero with an ε₂ under 2, or under 5 if that zero is sharp. The strongest peak of energy loss can lie far higher. Over 8 eV ε₁ often grazes zero, so the plasmon can be many eV wide, and another zero could have counted. Its energy hasn't been tested against measurement."], "values": {"unscreened_plasma_energy_of_free_electrons_eV": 2.23, "least_unscreened_plasma_energy_over_polarisations_eV": 2.18, "polarisation_of_plasmon_and_onset": "none, as they are those of the mean ε", "lowest_plasmon_eV": 8.88, "interband_onset_eV": null, "reflectance_percent": {"450 nm": 34, "550 nm": 27, "633 nm": 24, "650 nm": 24}, "permittivity_at_633_nm": {"ε1": 6.8, "ε2": 4.1}, "interband_ε2": {"0.5 eV": 12, "0.75 eV": 3.5, "1 eV": 2.9, "1.25 eV": 2.5, "1.5 eV": 4.3, "2 eV": 4.1, "3 eV": 10, "5 eV": 6.5}, "colour_CIELAB": {"L*": 59, "a*": 1, "b*": -9, "C*": 9}, "sunlight_absorbed_by_an_opaque_piece_percent": 71, "daylight_through_a_10_nm_film_percent": 58, "width_of_hyperbolic_range_eV": 0.0, "absorption_of_a_small_sphere_in_water_um2_per_um3": {"400 to 700 nm": 9.6, "700 to 1350 nm": 6.0}, "mean_interband_ε2_from_800_to_2500_nm": 4.4}, "structure": {"cell": {"a": 5.598, "c": 8.059}, "sites": [["Ba", "4i", 0, 0.5, 0.2759], ["Bi", "1a", 0, 0, 0], ["P", "1d", 0.5, 0.5, 0.5]], "relaxed_in": "r²SCAN+rVV10", "starting_structure": "a calculated one from the Alexandria database"}, "ground_state": {"method": "r²SCAN+rVV10", "program": "dft", "energy_above_hull_meV_per_atom": 68, "magnetic_order": "none"}, "notes_on_the_results": {"notes": ["The free electrons' plasma energy is 2.23 eV (2.2 across c and 2.3 along c). The mean ε₁ first rises through zero at 0.86 eV, but with an ε₂ of 3.3 that is too damped to count as a plasmon. With such a loss a zero counts only if its width is under a fifth of its energy, and this one's width is 0.22 eV, which depends on the assumed damping. The lowest zero that is sharp, or has little loss, is the plasmon at 8.88 eV.", "Up to 8 eV, the mean ε₂ of the transitions between bands has local peaks of 13 at 0.4 eV and 10 at 3.2 eV. It is already over 1 at 0.3 eV, the lowest energy that is looked at, so no onset is given. A clear window, in which it stays under 1 just above the plasmon, is looked for only where the plasmon lies under 5 eV.", "At 633 nm, depending on the polarisation, it reflects 26% across c and 22% along c, a contrast of 3 points by the unrounded values.", "Between 0.5 and 5 eV, a small sphere of it in water absorbs with its most prominent peak at 0.85 eV, where its cross-section for each volume is 17 μm² per μm³ and ε is −3.5 + 2.8i for the polarisation that absorbs most. By 5 eV that cross-section has risen further, to 70. The sphere's plasmon needs ε₁ near −3.5 and a small ε₂.", "From 4.43 eV to 4.81 eV, ε₁ is negative for one polarisation and positive for another, and that is the widest of several such stretches. But to count as hyperbolic it has to be larger in size than ε₂ in both, and no such range is 0.05 eV wide. Within that stretch it comes nearest at 4.59 eV, where ε is 1.6 + 8.0i across c and −1.6 + 8.0i along c."]}, "run_times": {"this_property": ["r²SCAN+rVV10 single point with independent-particle optics (6 atoms, 256 k-points, 117 bands, k·p interpolation between the k-points): 72 s on 4 vCPUs (Intel Xeon)."]}}